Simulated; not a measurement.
{"series": "Core levels of the products of the adsorption of compounds of Mo on bare θ-TaN(0001), ending in Ta", "what_changes": "the ligands", "about": "These values are gathered from the members' own records, and the series may have further members that aren't given here. A pair of members is compared in the methods that have both. The methods disagree on it if two put it in opposite orders, each by more than any stated margin, and it's otherwise too close to tell if one is within that margin. Signs are counted likewise. A percentage is null where the mean size is within the margin. Agreement between methods doesn't show that they're right.", "quantities": [{"quantity": "Mo 3d5/2 binding energy from the Fermi level, in eV", "methods_and_checks": ["Plane-wave PAW DFT in VASP 6.6.1, as the difference of total energies with and without a core hole, corrected on a surface for the hole's periodic images. Each functional takes the same structure, which r²SCAN+rVV10 in our DFT code relaxed, mostly from a learned potential's proposal. Each element's binding energies are tied to one measured line, so the functionals' agreement on their size shows little, and it's their changes between members that test them. The runs have a frozen core, and on our test molecules r²SCAN's 2p shifts of Al, Si, P and S were on average 6 to 7% larger than all-electron PySCF's, by up to 0.6 eV, and some metals' were off by as large a share or more. A small shift whose initial- and final-state parts nearly cancel can be off by a larger one. A member with unlike atoms of an element gives the sort that its note names. Unless the quantity names an element, that atom can be of another element from one member to the next, as the one that binds comes first. Outside metals each face has its own zero, its vacuum level, so a change of binding energy between faces includes that of their potentials, and spectra wouldn't show it as it stands. Members can differ in their site and coverage, and their own records have the known errors."], "members": [{"member": "MoO2Cl2", "note": "3d5/2 of Mo in ClMo, bonded to Cl, and to 3 Ta of the surface; its sort is unchecked against measurements", "r²SCAN": 227.06, "RPBE": 227.01, "PBEsol": 227.02}, {"member": "MoCl5", "note": "3d5/2 of Mo in Cl2Mo, bonded to 2 Cl, and to 3 Ta of the surface; its sort is unchecked against measurements", "r²SCAN": 227.26, "RPBE": 227.24, "PBEsol": 227.26}, {"member": "MoF6", "note": "3d5/2 of Mo in F4Mo, bonded to 4 F, and to Ta of the surface; its sort is unchecked against measurements", "r²SCAN": 229.22, "RPBE": 229.07, "PBEsol": 229.06}, {"member": "Mo(CO)6", "note": "", "r²SCAN": 228.0, "RPBE": 227.99, "PBEsol": 227.95}], "agreement": {"margin": 0.1, "all methods": {"on_each_member's_sign": {"agree": 4, "disagree": 0}, "on_each_pair's_order": {"agree": 6, "disagree": 0}}, "RPBE against r²SCAN": {"on_each_member's_sign": {"agree": 4, "disagree": 0}, "on_each_pair's_order": {"agree": 6, "disagree": 0}, "mean_difference": -0.0575, "mean_absolute_difference_as_percent_of_the_mean_size": 0.0, "mean_absolute_difference_in_changes_between_members_as_percent_of_their_mean_size": 6.2}, "PBEsol against r²SCAN": {"on_each_member's_sign": {"agree": 4, "disagree": 0}, "on_each_pair's_order": {"agree": 6, "disagree": 0}, "mean_difference": -0.0625, "mean_absolute_difference_as_percent_of_the_mean_size": 0.0, "mean_absolute_difference_in_changes_between_members_as_percent_of_their_mean_size": 6.8}}}, {"quantity": "shift of the named atom's line from the free molecule's, in eV", "methods_and_checks": ["Plane-wave PAW DFT in VASP 6.6.1, as the difference of total energies with and without a core hole, corrected on a surface for the hole's periodic images. Each functional takes the same structure, which r²SCAN+rVV10 in our DFT code relaxed, mostly from a learned potential's proposal. Each element's binding energies are tied to one measured line, so the functionals' agreement on their size shows little, and it's their changes between members that test them. The runs have a frozen core, and on our test molecules r²SCAN's 2p shifts of Al, Si, P and S were on average 6 to 7% larger than all-electron PySCF's, by up to 0.6 eV, and some metals' were off by as large a share or more. A small shift whose initial- and final-state parts nearly cancel can be off by a larger one. A member with unlike atoms of an element gives the sort that its note names. Unless the quantity names an element, that atom can be of another element from one member to the next, as the one that binds comes first. Outside metals each face has its own zero, its vacuum level, so a change of binding energy between faces includes that of their potentials, and spectra wouldn't show it as it stands. Members can differ in their site and coverage, and their own records have the known errors."], "members": [{"member": "MoO2Cl2", "note": "3d5/2 of Mo in ClMo, bonded to Cl, and to 3 Ta of the surface; counted from free MoO2Cl2's Mo bonded to 2 O and 2 Cl; its sort is unchecked against measurements", "r²SCAN": -7.41, "RPBE": -7.21, "PBEsol": -6.96}, {"member": "MoF6", "note": "3d5/2 of Mo in F4Mo, bonded to 4 F, and to Ta of the surface; counted from free MoF6's Mo bonded to 6 F; its sort is unchecked against measurements", "r²SCAN": -9.31, "RPBE": -8.92, "PBEsol": -8.7}, {"member": "Mo(CO)6", "note": "", "r²SCAN": -1.71, "RPBE": -1.79, "PBEsol": -1.69}], "agreement": {"margin": 0.1, "all methods": {"on_each_member's_sign": {"agree": 3, "disagree": 0}, "on_each_pair's_order": {"agree": 3, "disagree": 0}}, "RPBE against r²SCAN": {"on_each_member's_sign": {"agree": 3, "disagree": 0}, "on_each_pair's_order": {"agree": 3, "disagree": 0}, "mean_difference": 0.17, "mean_absolute_difference_as_percent_of_the_mean_size": 3.6, "mean_absolute_difference_in_changes_between_members_as_percent_of_their_mean_size": 6.2}, "PBEsol against r²SCAN": {"on_each_member's_sign": {"agree": 3, "disagree": 0}, "on_each_pair's_order": {"agree": 3, "disagree": 0}, "mean_difference": 0.36, "mean_absolute_difference_as_percent_of_the_mean_size": 5.9, "mean_absolute_difference_in_changes_between_members_as_percent_of_their_mean_size": 7.8}}}, {"quantity": "Cl 2p3/2 binding energy from the Fermi level, in eV", "methods_and_checks": ["Plane-wave PAW DFT in VASP 6.6.1, as the difference of total energies with and without a core hole, corrected on a surface for the hole's periodic images. Each functional takes the same structure, which r²SCAN+rVV10 in our DFT code relaxed, mostly from a learned potential's proposal. Each element's binding energies are tied to one measured line, so the functionals' agreement on their size shows little, and it's their changes between members that test them. The runs have a frozen core, and on our test molecules r²SCAN's 2p shifts of Al, Si, P and S were on average 6 to 7% larger than all-electron PySCF's, by up to 0.6 eV, and some metals' were off by as large a share or more. A small shift whose initial- and final-state parts nearly cancel can be off by a larger one. A member with unlike atoms of an element gives the sort that its note names. Unless the quantity names an element, that atom can be of another element from one member to the next, as the one that binds comes first. Outside metals each face has its own zero, its vacuum level, so a change of binding energy between faces includes that of their potentials, and spectra wouldn't show it as it stands. Members can differ in their site and coverage, and their own records have the known errors."], "members": [{"member": "MoO2Cl2", "note": "2p3/2 of Cl, bonded to 3 Ta of the surface; its sort is unchecked against measurements", "r²SCAN": 200.07, "RPBE": 200.14, "PBEsol": 200.19}, {"member": "MoCl5", "note": "2p3/2 of Cl, bonded to 3 Ta of the surface; its sort is unchecked against measurements", "r²SCAN": 200.1, "RPBE": 200.19, "PBEsol": 200.24}], "agreement": {"margin": 0.1, "all methods": {"on_each_member's_sign": {"agree": 2, "disagree": 0}, "on_each_pair's_order": {"agree": 0, "disagree": 0, "too_close_to_tell": 1}}, "RPBE against r²SCAN": {"on_each_member's_sign": {"agree": 2, "disagree": 0}, "on_each_pair's_order": {"agree": 0, "disagree": 0, "too_close_to_tell": 1}, "mean_difference": 0.08, "mean_absolute_difference_as_percent_of_the_mean_size": 0.0, "mean_absolute_difference_in_changes_between_members_as_percent_of_their_mean_size": null}, "PBEsol against r²SCAN": {"on_each_member's_sign": {"agree": 2, "disagree": 0}, "on_each_pair's_order": {"agree": 0, "disagree": 0, "too_close_to_tell": 1}, "mean_difference": 0.13, "mean_absolute_difference_as_percent_of_the_mean_size": 0.1, "mean_absolute_difference_in_changes_between_members_as_percent_of_their_mean_size": null}}}, {"quantity": "O 1s binding energy from the Fermi level, in eV", "methods_and_checks": ["Plane-wave PAW DFT in VASP 6.6.1, as the difference of total energies with and without a core hole, corrected on a surface for the hole's periodic images. Each functional takes the same structure, which r²SCAN+rVV10 in our DFT code relaxed, mostly from a learned potential's proposal. Each element's binding energies are tied to one measured line, so the functionals' agreement on their size shows little, and it's their changes between members that test them. The runs have a frozen core, and on our test molecules r²SCAN's 2p shifts of Al, Si, P and S were on average 6 to 7% larger than all-electron PySCF's, by up to 0.6 eV, and some metals' were off by as large a share or more. A small shift whose initial- and final-state parts nearly cancel can be off by a larger one. A member with unlike atoms of an element gives the sort that its note names. Unless the quantity names an element, that atom can be of another element from one member to the next, as the one that binds comes first. Outside metals each face has its own zero, its vacuum level, so a change of binding energy between faces includes that of their potentials, and spectra wouldn't show it as it stands. Members can differ in their site and coverage, and their own records have the known errors."], "members": [{"member": "MoO2Cl2", "note": "1s of O, bonded to 3 Ta of the surface; its sort is unchecked against measurements", "r²SCAN": 530.38, "RPBE": 530.47, "PBEsol": 530.68}, {"member": "Mo(CO)6", "note": "", "r²SCAN": 532.53, "RPBE": 532.52, "PBEsol": 532.72}], "agreement": {"margin": 0.1, "all methods": {"on_each_member's_sign": {"agree": 2, "disagree": 0}, "on_each_pair's_order": {"agree": 1, "disagree": 0}}, "RPBE against r²SCAN": {"on_each_member's_sign": {"agree": 2, "disagree": 0}, "on_each_pair's_order": {"agree": 1, "disagree": 0}, "mean_difference": 0.04, "mean_absolute_difference_as_percent_of_the_mean_size": 0.0, "mean_absolute_difference_in_changes_between_members_as_percent_of_their_mean_size": 4.7}, "PBEsol against r²SCAN": {"on_each_member's_sign": {"agree": 2, "disagree": 0}, "on_each_pair's_order": {"agree": 1, "disagree": 0}, "mean_difference": 0.245, "mean_absolute_difference_as_percent_of_the_mean_size": 0.0, "mean_absolute_difference_in_changes_between_members_as_percent_of_their_mean_size": 5.1}}}, {"quantity": "shift from the substrate's own line, of a surface atom that the species has changed, in eV", "methods_and_checks": ["Plane-wave PAW DFT in VASP 6.6.1, as the difference of total energies with and without a core hole, corrected on a surface for the hole's periodic images. Each functional takes the same structure, which r²SCAN+rVV10 in our DFT code relaxed, mostly from a learned potential's proposal. Each element's binding energies are tied to one measured line, so the functionals' agreement on their size shows little, and it's their changes between members that test them. The runs have a frozen core, and on our test molecules r²SCAN's 2p shifts of Al, Si, P and S were on average 6 to 7% larger than all-electron PySCF's, by up to 0.6 eV, and some metals' were off by as large a share or more. A small shift whose initial- and final-state parts nearly cancel can be off by a larger one. A member with unlike atoms of an element gives the sort that its note names. Unless the quantity names an element, that atom can be of another element from one member to the next, as the one that binds comes first. Outside metals each face has its own zero, its vacuum level, so a change of binding energy between faces includes that of their potentials, and spectra wouldn't show it as it stands. Members can differ in their site and coverage, and their own records have the known errors."], "members": [{"member": "MoO2Cl2", "note": "4f7/2 of surface Ta bonded to 3 N, and to O and Mo of the species; its sort is unchecked against measurements", "r²SCAN": -0.8, "RPBE": -0.71, "PBEsol": -0.68}, {"member": "MoCl5", "note": "4f7/2 of surface Ta bonded to 3 N, and to Cl of the species; its sort is unchecked against measurements", "r²SCAN": -0.59, "RPBE": -0.49, "PBEsol": -0.44}, {"member": "MoF6", "note": "4f7/2 of surface Ta bonded to 3 N, and to F of the species; its sort is unchecked against measurements", "r²SCAN": -0.44, "RPBE": -0.35, "PBEsol": -0.3}, {"member": "Mo(CO)6", "note": "4f7/2 of surface Ta bonded to 3 N, and to 2 C and Mo of the species; its sort is unchecked against measurements", "r²SCAN": -0.33, "RPBE": -0.32, "PBEsol": -0.31}], "agreement": {"margin": 0.1, "all methods": {"on_each_member's_sign": {"agree": 4, "disagree": 0}, "on_each_pair's_order": {"agree": 5, "disagree": 0, "too_close_to_tell": 1}}, "RPBE against r²SCAN": {"on_each_member's_sign": {"agree": 4, "disagree": 0}, "on_each_pair's_order": {"agree": 5, "disagree": 0, "too_close_to_tell": 1}, "mean_difference": 0.0725, "mean_absolute_difference_as_percent_of_the_mean_size": 13.4, "mean_absolute_difference_in_changes_between_members_as_percent_of_their_mean_size": 17.3}, "PBEsol against r²SCAN": {"on_each_member's_sign": {"agree": 4, "disagree": 0}, "on_each_pair's_order": {"agree": 5, "disagree": 0, "too_close_to_tell": 1}, "mean_difference": 0.107, "mean_absolute_difference_as_percent_of_the_mean_size": 19.9, "mean_absolute_difference_in_changes_between_members_as_percent_of_their_mean_size": 26.3}}}]}